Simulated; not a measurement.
{"formula": "Y6WO12", "space_group": "R-3", "property": "point defect", "of": {"defect": "interstitial O"}, "method": {"name": "HSE06 supercell at one k-point, with the atoms held where r²SCAN left them after a search in PBEsol, and corrected for its size", "program": "VASP 6.6.1, with our DFT code for the band gap and the permittivities, and pydefect 0.10.1 for the correction", "known_error": "This sort of defect wasn't checked systematically, but donors' levels deeper than 0.1 eV were 0.3 eV from measured ones on average, and anion vacancies' 0.5 eV."}, "notes": ["Charges from +2 to −2 were calculated, in a supercell of 76 atoms whose images lie 9.8 Å apart. There, at one mean-value k-point, away from Γ, VASP relaxed 17 defect structures with PBEsol, and then, with r²SCAN, the best at each charge that the defect held. A relaxation stops, often at its first step in the second functional, once it is predicted to gain under 4 meV more in the first or 8 meV in the second, and that gain is counted. One that runs out of steps may have up to 50 meV left. The size correction (after Kumagai and Oba) uses a static permittivity of 17 to 25 by axis.", "Each charge's spin was chosen in PBEsol, at a k-point that splits degenerate levels, so a higher one may be the true one. Only its likeliest places were calculated, so a lower one may have been missed. Only the nearest neighbours are listed, so longer bonds may be left out.", "The remaining notes are on the crystal's structure and ground state.", "In a wide-gap oxide of Ti, V, Nb, Ta, Mo or W, the gap in r²SCAN is typically 0 to 15% below the measured edge of absorption, by our tests."], "caution": "Some of these results are doubtful; see the notes after them.", "structure": {"cell": {"a": 9.762, "c": 9.324}, "sites": [["Y", "18f", 0.0419, 0.2545, 0.6439], ["W", "3a", 0, 0, 0], ["O", "18f", 0.0318, 0.2234, 0.4002], ["O", "18f", 0.0374, 0.1824, 0.8878]], "relaxed_in": "r²SCAN", "starting_structure": "a measured one from the Crystallography Open Database"}, "values": {"host_band_gap_eV": 4.53, "stable_charges": [2, 1, 0, -2], "transition_levels": [{"charges": "+2/+1", "above_valence_band_eV": 0.73, "below_conduction_band_eV": 3.81}, {"charges": "+1/0", "above_valence_band_eV": 1.01, "below_conduction_band_eV": 3.53}, {"charges": "0/-2", "above_valence_band_eV": 1.94, "below_conduction_band_eV": 2.59}]}, "ground_state": {"method": "r²SCAN", "program": "our DFT code", "energy_above_hull_meV_per_atom": 0, "magnetic_order": "none"}, "notes_on_the_results": {"notes": ["VASP then ran HSE06 on five of the defect's structures and on the perfect cell, with the atoms held. Those are the states that were stable in r²SCAN or might become so, and the hybrid hasn't tested any other charge. The valence-band top is the perfect cell's highest level, moved by r²SCAN's step from its k-point to the true top, and the gap of 4.5 eV is HSE06's by our DFT code. These values leave out spin–orbit coupling, which narrows the ground state's gap by 0.09 eV.", "As the Fermi level rises through the gap, the defect's charge goes from +2 to +1, then 0, then −2. (+2/+1) lies 0.73 eV above the valence-band top and 3.81 eV below the conduction-band bottom. (+1/0) lies 1.01 eV above the valence-band top and 3.53 eV below the conduction-band bottom. (0/−2) lies 1.94 eV above the valence-band top and 2.59 eV below the conduction-band bottom. It takes more than one electron at once (negative U), and there the charge −1 lies 0.65 eV higher.", "Counting from the valence-band top, the study from r²SCAN's energies, in the same gap, has (+2/+1) at 0.61 eV; (+1/0) at 1.14 eV; (0/−2) at 1.82 eV.", "At a charge of −2, it has 1 W at 2.02 Å, 3 Y at 2.29 Å and 3 O at 2.38 Å. At a charge of 0, it has 1 O at 1.49 Å. At a charge of +1, with one unpaired electron and 80% of the atoms' spin on two O, it has 1 O at 1.38 Å. At a charge of +2, it has 2 O at 1.49 Å.", "At a charge of +1, HSE06 leaves a force of 2.3 eV/Å, net of any in the perfect cell, on an atom, so that state might gain up to some tenths of an eV by relaxing.", "In the study in r²SCAN, the last hole at a charge of +2 is bound hardly more deeply, if at all, than one that traps itself in the perfect crystal, which gains 0.74 eV with its self-interaction avoided. So it may belong or pass to the host, and that charge may not be stable. In such a compound of W, HSE06's gap may be too wide as well as too narrow, and the levels' depths err with it."]}, "run_times": {"this_property": ["Our DFT code, r²SCAN single point (19 atoms, 54 k-points): 8 s on 4 vCPUs (Intel Xeon).", "Our DFT code, HSE06 single point with band energies (19 atoms, 3×3×3 k-mesh, bands at 4 k-points): 59 s on 16 vCPUs (AMD EPYC).", "Our DFT code, r²SCAN single point with band energies (19 atoms, 100 k-points, bands at 4 k-points): 12 s on 4 vCPUs (AMD EPYC).", "Our DFT code, r²SCAN DFPT Γ-point phonons, permittivity and Born charges with their ground state (19 atoms, 54 k-points, further k-points of its own for the field's response): 30 s on 16 vCPUs (AMD EPYC).", "pydefect, finite-size charge corrections, 19 runs: 2 to 3 s each on 4 vCPUs (AMD EPYC), summing to 43 s.", "Its runs, timed or not, include those on the perfect crystal, and the semilocal search for the defect's structures."]}}